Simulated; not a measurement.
{"formula": "Fe13Ga9", "space_group": "C2/m", "property": "electric field gradients and quadrupole couplings", "method": {"name": "r²SCAN", "program": "dft", "known_error": "In our tests on 74 crystals, none a known magnet or with a U, 83 quadrupole couplings lay typically 10% from the measured ones, but small ones can be far off, and in four salts with nearly degenerate d orbitals Fe's Mössbauer splittings were mostly 1.6 to 3 times too large."}, "notes": ["The gradients are for atoms at rest. Vzz is the tensor's principal value of largest size. A coupling is the size of eQVzz/h, for the isotope's tabulated quadrupole moment Q (Stone, IAEA, INDC(NDS)-0833, 2021). A site's number counts its element's sites in the structure's order.", "The gradients are those of the magnetic state, whose order, uneven filling of the orbitals or slight distortion can give a site a gradient or an asymmetry that the structure's symmetry forbids. Where it makes a site's atoms differ, the largest is given. An NQR line leaves out the hyperfine field of that order, which would split it.", "The remaining notes are on the crystal's structure and ground state.", "r²SCAN puts the magnetic metals Cr, Fe and Co too low in energy beside many of their compounds, so one that has been made can seem unstable, most of all where that element is among its competing phases.", "r²SCAN can give a metal moments that are too large, or that the real one lacks, and can choose the wrong order."], "caution": "Some of these results are doubtful; see the notes after them.", "structure": {"cell": {"a": 9.971, "b": 8.131, "c": 8.605, "beta": 124.73}, "sites": [["Fe", "2a", 0, 0, 0], ["Fe", "4f", 0.25, 0.25, 0.5], ["Fe", "4h", 0, 0.2691, 0.5], ["Fe", "4i", 0.2584, 0, 0.0107], ["Fe", "4i", 0.4722, 0, 0.6741], ["Fe", "8j", 0.2086, 0.253, 0.1547], ["Ga", "2b", 0, 0.5, 0], ["Ga", "4i", 0.1699, 0, 0.6158], ["Ga", "4i", 0.271, 0, 0.3331], ["Ga", "8j", 0.0253, 0.2042, 0.8011]], "relaxed_in": "r²SCAN", "starting_structure": "a guess, made by putting other elements into another crystal's structure, and relaxing or resizing it with learned potentials"}, "values": {"sites": {"Fe1": {"Vzz_1e21_V_per_m2": -6.07, "asymmetry": 0.89}, "Fe2": {"Vzz_1e21_V_per_m2": 5.11, "asymmetry": 0.96}, "Fe3": {"Vzz_1e21_V_per_m2": -4.31, "asymmetry": 0.1}, "Fe4": {"Vzz_1e21_V_per_m2": 2.54, "asymmetry": 0.74}, "Fe5": {"Vzz_1e21_V_per_m2": 4.48, "asymmetry": 0.11}, "Fe6": {"Vzz_1e21_V_per_m2": 3.4, "asymmetry": 0.98}, "Ga1": {"Vzz_1e21_V_per_m2": -8.79, "asymmetry": 0.33, "Vzz_axis": "towards a neighbouring Fe", "isotope": "69Ga", "quadrupole_coupling_size_MHz": 36.4, "highest_NQR_line_MHz": 18.5}, "Ga2": {"Vzz_1e21_V_per_m2": -9.96, "asymmetry": 0.31, "Vzz_axis": "along b", "isotope": "69Ga", "quadrupole_coupling_size_MHz": 41.2, "highest_NQR_line_MHz": 20.9}, "Ga3": {"Vzz_1e21_V_per_m2": 6.82, "asymmetry": 0.03, "Vzz_axis": "along a (towards a neighbouring Fe)", "isotope": "69Ga", "quadrupole_coupling_size_MHz": 28.2, "highest_NQR_line_MHz": 14.1}, "Ga4": {"Vzz_1e21_V_per_m2": 11.2, "asymmetry": 0.62, "Vzz_axis": "at 88° to its shortest bond (to Fe)", "isotope": "69Ga", "quadrupole_coupling_size_MHz": 46.2, "highest_NQR_line_MHz": 24.6}}}, "ground_state": {"method": "r²SCAN", "program": "dft", "energy_above_hull_meV_per_atom": 25, "magnetic_order": "ferromagnetic"}, "notes_on_the_results": {"notes": ["By Löwdin's projections, Ga1's p orbital along the axis of Vzz holds 0.98 electrons, and the two across it 0.79 each on average; Ga2's p orbital along the axis of Vzz holds 1.00 electrons, and the two across it 0.75 each on average; Ga4's p orbital along the axis of Vzz holds 0.71 electrons, and the two across it 0.97 each on average. These counts move charge from anions to cations, so they compare only between sites with like neighbours, and to about 0.03 electron. In our tests such counts followed large changes of a gradient, but not always those of about 10%.", "At Fe1, Fe2, Fe3, Fe4, Fe5 and Fe6, a coarser mesh of k-points may change the gradient by up to a quarter, or by 0.04 × 10²¹ V/m² where it is small.", "Where the asymmetry is near 1, Vzz's sign and axis say little."]}, "run_times": {"this_property": ["r²SCAN single point with electric field gradients, 2 runs (22 atoms, spin-polarised): 2.3 min (288 k-points) and 4.7 min (704 k-points) on 16 vCPUs (AMD EPYC).", "r²SCAN single point (22 atoms, 288 k-points, spin-polarised): 2.9 min on 16 vCPUs (AMD EPYC).", "Together these used 2.6 vCPU-hours."]}}